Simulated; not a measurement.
{"formula": "Co7Al3", "space_group": "C2/m", "property": "electric field gradients and quadrupole couplings", "method": {"name": "r²SCAN", "program": "dft", "known_error": "In our tests on 74 crystals, none a known magnet or with a U, 83 quadrupole couplings lay typically 10% from the measured ones, but small ones can be far off, and in four salts with nearly degenerate d orbitals Fe's Mössbauer splittings were mostly 1.6 to 3 times too large."}, "notes": ["The gradients are for atoms at rest. Vzz is the tensor's principal value of largest size. A coupling is the size of eQVzz/h, for the isotope's tabulated quadrupole moment Q (Stone, IAEA, INDC(NDS)-0833, 2021). A site's number counts its element's sites in the structure's order.", "The gradients are those of the magnetic state, whose order, uneven filling of the orbitals or slight distortion can give a site a gradient or an asymmetry that the structure's symmetry forbids. Where it makes a site's atoms differ, the largest is given. An NQR line leaves out the hyperfine field of that order, which would split it.", "The remaining notes are on the crystal's structure and ground state.", "r²SCAN puts the magnetic metals Cr, Fe and Co too low in energy beside many of their compounds, so one that has been made can seem unstable, most of all where that element is among its competing phases.", "r²SCAN can give a metal moments that are too large, or that the real one lacks, and can choose the wrong order."], "caution": "Some of these results are doubtful; see the notes after them.", "structure": {"cell": {"a": 12.051, "b": 4.012, "c": 4.911, "beta": 105.77}, "sites": [["Co", "2a", 0, 0, 0], ["Co", "4i", 0.2006, 0, 0.8057], ["Co", "4i", 0.4028, 0, 0.6054], ["Co", "4i", 0.4001, 0, 0.1003], ["Al", "2c", 0, 0, 0.5], ["Al", "4i", 0.2014, 0, 0.3009]], "relaxed_in": "r²SCAN", "starting_structure": "a calculated one from the Alexandria database"}, "values": {"sites": {"Co1": {"Vzz_1e21_V_per_m2": -2.05, "asymmetry": 0.54, "isotope": "59Co", "quadrupole_coupling_size_MHz": 20.8, "highest_NQR_line_MHz": 4.33}, "Co2": {"Vzz_1e21_V_per_m2": 1.06, "asymmetry": 0.85, "isotope": "59Co", "quadrupole_coupling_size_MHz": 10.8, "highest_NQR_line_MHz": 2.13}, "Co3": {"Vzz_1e21_V_per_m2": 2.0, "asymmetry": 0.84, "isotope": "59Co", "quadrupole_coupling_size_MHz": 20.3, "highest_NQR_line_MHz": 4.02}, "Co4": {"Vzz_1e21_V_per_m2": 1.2, "asymmetry": 0.07, "isotope": "59Co", "quadrupole_coupling_size_MHz": 12.2, "highest_NQR_line_MHz": 2.61}, "Al1": {"Vzz_1e21_V_per_m2": -0.25, "asymmetry": 0.94, "Vzz_axis": "along b", "isotope": "27Al", "quadrupole_coupling_size_MHz": 0.875, "highest_NQR_line_MHz": 0.234}, "Al2": {"Vzz_1e21_V_per_m2": 0.14, "asymmetry": 0.36, "Vzz_axis": "towards a neighbouring Co", "isotope": "27Al", "quadrupole_coupling_size_MHz": 0.508, "highest_NQR_line_MHz": 0.149}}}, "ground_state": {"method": "r²SCAN", "program": "dft", "energy_above_hull_meV_per_atom": 34, "magnetic_order": "ferromagnetic"}, "notes_on_the_results": {"notes": ["By Löwdin's projections, Al1's p orbital along the axis of Vzz holds 0.96 electrons, and the two across it 0.89 each on average; Al2's p orbital along the axis of Vzz holds 0.90 electrons, and the two across it 0.90 each on average. These counts move charge from anions to cations, so they compare only between sites with like neighbours, and to about 0.03 electron. In our tests an imbalance of under 0.2 electron followed the gradient poorly.", "At Co1, Co2, Co3 and Co4, a coarser mesh of k-points may change the gradient by up to a quarter, or by 0.04 × 10²¹ V/m² where it is small.", "Where the asymmetry is near 1, Vzz's sign and axis say little."]}, "run_times": {"this_property": ["r²SCAN single point with electric field gradients, 2 runs (10 atoms, spin-polarised): 4.0 min (1,911 k-points) and 4.3 min (3,840 k-points) on 16 vCPUs.", "r²SCAN single point (10 atoms, 800 k-points, spin-polarised): 60 s on 16 vCPUs (AMD EPYC).", "Together these used 2.5 vCPU-hours."]}}